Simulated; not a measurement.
{"formula": "Ta4AlB", "space_group": "P4/mcc", "property": "optical response and colour of a metal", "method": {"name": "r²SCAN", "program": "dft", "known_error": "In our tests on 21 metals, its reflectance near 633 nm missed the measured one by 4 percentage points in the median, but by 19 to 28 in copper, TiN and AuAl₂, and in an earlier test by 38 in VN."}, "notes": ["The spectrum is that of independent particles, without local fields or spin–orbit coupling. The free electrons' damping isn't calculated, but taken as 0.1 eV. The transitions between bands are smeared by 0.1 eV, and their lifetimes, which would smooth peaks and dips, are left out.", "A reflectance is a flat surface's at normal incidence, and the colour is that of its mirror reflection in daylight. They and ε are means over polarisations. The film is free-standing and has that mean ε, and the sunlight is AM1.5G. The sphere is far smaller than the wavelength, and a value for a range is a mean over photon energy.", "The lowest plasmon is taken as the first energy at which ε₁ rises through zero with an ε₂ under 2, or under 5 if that zero is sharp. The strongest peak of energy loss can lie far higher. Over 8 eV ε₁ often grazes zero, so the plasmon can be many eV wide, and another zero could have counted. Its energy hasn't been tested against measurement."], "values": {"unscreened_plasma_energy_of_free_electrons_eV": 3.76, "least_unscreened_plasma_energy_over_polarisations_eV": 3.0, "polarisation_of_plasmon_and_onset": "along c", "lowest_plasmon_eV": 21.2, "interband_onset_eV": null, "reflectance_percent": {"450 nm": 51, "550 nm": 55, "633 nm": 55, "650 nm": 55}, "permittivity_at_633_nm": {"ε1": 7.6, "ε2": 27}, "interband_ε2": {"0.5 eV": 32, "0.75 eV": 29, "1 eV": 25, "1.25 eV": 28, "1.5 eV": 29, "2 eV": 27, "3 eV": 18, "5 eV": 9.9}, "colour_CIELAB": {"L*": 79, "a*": -1, "b*": 4, "C*": 4}, "sunlight_absorbed_by_an_opaque_piece_percent": 45, "daylight_through_a_10_nm_film_percent": 17, "width_of_hyperbolic_range_eV": 0.0, "absorption_of_a_small_sphere_in_water_um2_per_um3": {"400 to 700 nm": 11, "700 to 1350 nm": 3.9}, "mean_interband_ε2_from_800_to_2500_nm": 28}, "structure": {"cell": {"a": 6.055, "c": 5.012}, "sites": [["Ta", "8m", 0.1837, 0.3625, 0], ["Al", "2a", 0, 0, 0.25], ["B", "2c", 0.5, 0.5, 0.25]], "relaxed_in": "r²SCAN", "starting_structure": "a calculated one from the Alexandria database"}, "ground_state": {"method": "r²SCAN", "program": "dft", "energy_above_hull_meV_per_atom": 12, "magnetic_order": "none"}, "notes_on_the_results": {"notes": ["The free electrons' plasma energy is 3.76 eV (3.0 across c and 4.9 along c). The plasmon is given for light polarised along c, where the crystal conducts best. That polarisation's ε₁ first rises through zero at 0.87 eV, but with an ε₂ of 24 that is too damped to count as a plasmon. The lowest zero that is sharp, or has little loss, is the plasmon at 21.20 eV.", "Up to 8 eV, the mean ε₂ of the transitions between bands has a local peak of 30 at 1.4 eV. For light polarised along c, the ε₂ of the transitions between bands is already over 1 at 0.3 eV, the lowest energy that is looked at, so no onset is given. A clear window, in which it stays under 1 just above the plasmon, is looked for only where the plasmon lies under 5 eV.", "The absorption of a small sphere of it in water has no strong, clear peak between 0.5 and 5 eV, but rises to 47 μm² per μm³ by 5 eV. The sphere's plasmon needs ε₁ near −3.5 and a small ε₂.", "From 4.13 eV to 4.92 eV, ε₁ is negative for one polarisation and positive for another, and that is the widest of several such stretches. But to count as hyperbolic it has to be larger in size than ε₂ in both, and no such range is 0.05 eV wide. Within that stretch it comes nearest at 4.48 eV, where ε is −0.79 + 12i across c and 1.9 + 11i along c."]}, "run_times": {"this_property": ["r²SCAN single point with independent-particle optics (12 atoms, 300 k-points, 150-point k-mesh for the optics, 156 bands, k·p interpolation between the k-points): 78 s on 4 vCPUs (AMD EPYC)."]}}